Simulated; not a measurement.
{"material": "amorphous Zr₈₂Sc₁₈ oxide", "nominal_atomic_percent": {"O": 65.64, "Sc": 6.19, "Zr": 28.18}, "how_its_cells_were_made": "The learned potential PET-MAD-S 1.6 cooled 6 melts of about 99 atoms (starting temperature 3600 to 4300 K) at 81 to 770 K/ps, with its pressure corrected to DFT's, to 45% of their starting temperature, and then to 300 K in a few ps. VASP, in r²SCAN+rVV10 without spin, then relaxed each glass's atoms and volume at 0 K. Springs kept the hot anions from pairing. So fast a quench leaves more disorder than a real glass has, and the composition may really crystallise or unmix.", "cell": "Number 3 of 6. One cell's values scatter about the glass's.", "atoms_in_the_cell": {"O": 65, "Sc": 6, "Zr": 28}, "structure": {"method": "A learned potential's quench, last relaxed in r²SCAN+rVV10 by our DFT code.", "cubic_cell_side_angstrom": 10.645, "positions_angstrom": {"O": [[6.39, 3.0, 6.2], [6.43, 10.51, 5.74], [1.34, 1.94, 8.18], [5.62, 8.85, 7.9], [5.74, 7.25, 5.68], [3.58, 10.6, 6.39], [6.76, 0.81, 8.08], [0.73, 3.05, 5.92], [6.38, 6.8, 3.18], [6.05, 5.77, 0.38], [0.42, 4.62, 7.99], [0.97, 10.45, 6.57], [6.97, 4.06, 2.25], [8.56, 2.48, 0.45], [2.71, 4.86, 5.49], [9.9, 1.24, 4.33], [5.63, 5.63, 7.9], [3.23, 7.8, 5.46], [7.39, 1.33, 3.21], [8.82, 0.27, 6.44], [6.61, 9.37, 3.46], [2.24, 1.48, 4.3], [0.54, 3.85, 10.58], [9.52, 8.92, 8.0], [3.69, 2.69, 6.5], [8.23, 5.84, 6.75], [3.89, 0.89, 1.6], [9.18, 5.42, 0.86], [9.35, 0.22, 0.31], [5.75, 8.75, 1.15], [0.52, 6.54, 6.18], [1.54, 9.94, 2.82], [6.22, 3.32, 9.47], [3.05, 5.9, 8.02], [0.7, 6.54, 2.64], [5.16, 4.35, 4.04], [5.11, 1.76, 4.17], [3.48, 3.66, 9.17], [2.67, 5.83, 0.16], [2.4, 1.96, 0.02], [3.34, 9.77, 10.15], [9.22, 8.09, 0.93], [4.04, 9.8, 3.68], [0.34, 7.28, 9.29], [0.81, 8.53, 4.7], [8.91, 7.21, 3.41], [8.89, 3.21, 6.79], [3.62, 6.57, 3.13], [6.03, 0.74, 0.35], [0.25, 4.81, 4.33], [4.37, 3.81, 0.93], [8.26, 4.82, 4.46], [1.09, 8.72, 0.73], [9.72, 3.26, 2.67], [9.12, 9.87, 2.81], [9.43, 1.52, 8.71], [8.32, 8.56, 5.66], [2.23, 3.77, 2.89], [8.48, 4.76, 9.14], [0.91, 10.55, 9.71], [7.59, 9.53, 9.58], [2.26, 8.6, 7.96], [4.28, 1.02, 8.63], [4.36, 7.48, 9.52], [0.57, 1.44, 1.59]], "Sc": [[7.5, 8.2, 2.03], [3.6, 3.17, 4.54], [7.52, 4.28, 0.31], [7.72, 1.07, 9.83], [5.29, 5.32, 2.25], [2.31, 7.71, 9.93]], "Zr": [[1.9, 6.34, 4.43], [9.2, 1.32, 2.06], [4.52, 2.07, 10.36], [7.61, 6.79, 5.03], [4.79, 7.95, 4.0], [2.12, 0.03, 1.04], [0.47, 8.37, 6.9], [10.25, 5.43, 9.7], [6.79, 3.23, 4.11], [9.89, 9.11, 10.04], [2.49, 0.11, 8.18], [10.24, 1.59, 6.85], [2.27, 10.18, 4.78], [8.2, 10.41, 4.6], [5.4, 9.32, 9.98], [4.56, 5.35, 9.68], [2.32, 3.97, 0.91], [5.45, 0.34, 2.74], [0.19, 1.85, 10.07], [9.55, 5.31, 2.81], [0.65, 2.7, 3.88], [2.4, 3.96, 7.43], [10.0, 4.78, 6.2], [7.52, 9.61, 7.46], [4.33, 7.32, 7.27], [7.13, 4.22, 7.68], [0.06, 8.48, 2.58], [5.26, 1.23, 6.67]]}}, "density": {"method": "The volume that VASP's r²SCAN+rVV10 gave after the learned potential's quench.", "known_error": "It was 4% from the measured density (root mean square) in 45 oxide glasses and dense films.", "g_per_cm3": 5.32}, "thermal_conductivity": {"method": "Calculated by the harmonic theory of Allen and Feldman, in r²SCAN+rVV10 without spin, by our plane-wave PAW DFT code. That relaxed the cell's atoms again at its volume, to 0.003 eV/Å, and found its force constants by perturbation theory, at 500 eV and Γ. They were interpolated to 4×4×4 wavevectors, with the long-ranged forces of the Born charges. A mode's diffusivity sums its couplings to the others by the heat flux, and we gave that sum's delta function a Gaussian's standard deviation of 1.2 meV, which is four spacings of the lower half of the modes. The modes have Bose–Einstein statistics, and the structure is frozen at every temperature. Anharmonicity, the long free paths of sound waves, any electrons' heat and a film's interfaces are left out.", "known_error": "It usually reads low, and it failed its check on films. For about 55 bulk oxide glasses at room temperature, it gave a median 0.8 of the measured value, and 0.65 to 1.1 for eight in ten. About a quarter of those were measured as diffusivities, which we multiplied by our own heat capacities. For 19 oxide and nitride films the median was 0.8 too, but that range was 0.5 to 1.6, and it predicted the changes between one laboratory's films no better than assuming none. In–Zn and In–Ga–Zn oxides read 0.45 to 0.75, and no oxide of Hf or Zr could be checked. Other temperatures are nearly unchecked, and the cold values can be much lower still, as Si₃N₄'s was at 100 K.", "at_300_k_w_per_m_k": 1.11, "along_x_y_and_z_at_300_k_w_per_m_k": [1.12, 1.01, 1.18], "by_temperature_w_per_m_k": {"100 K": 0.52, "150 K": 0.754, "200 K": 0.917, "250 K": 1.03, "300 K": 1.11, "400 K": 1.2, "500 K": 1.25, "600 K": 1.28}}, "dielectric_response": {"method": "Perturbation theory in r²SCAN+rVV10 by our DFT code, on a shifted 2×2×2 mesh, with the ions' part from the harmonic modes at Γ. One soft mode can dominate that part in a cell.", "known_error": "These weren't themselves checked against measurements. In 356 oxide cells both constants were a median 2% above those of a method in VASP, whose static constant erred by about 25% against measured oxides. That one was 1.6 to 1.8 times too high for five of nine films with much La or Zr, and only 0.4 to 0.6 of the four highest measured constants, those of Nb₂O₅, SrTa₂O₆, LaLuO₃ and a bismuth borate.", "electronic_dielectric_constant": 4.75, "static_dielectric_constant": 24.4, "mean_born_charges_e": {"O": -2.58, "Sc": 3.92, "Zr": 5.15}}, "notes_on_the_results": {"remarks": ["2 of the 6 melts showed Bragg peaks at first, and ended amorphous only when cooled again, faster."]}, "run_times": ["r²SCAN+rVV10 relaxation, perturbation theory with a field and Allen–Feldman sums in our DFT code (99 atoms): 389 s on 16 vCPUs (AMD EPYC)."]}